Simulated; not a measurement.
{"formula": "Cu3Ga4", "space_group": "C2/m", "property": "optical response and colour of a metal", "method": {"name": "r²SCAN", "program": "our DFT code", "known_error": "In our tests on 21 metals, its reflectance near 633 nm missed the measured one by 4 percentage points in the median, but by 19 to 28 in copper, TiN and AuAl₂, and in an earlier test by 38 in VN."}, "notes": ["The spectrum is that of independent particles, without local fields or spin–orbit coupling. The free electrons' damping isn't calculated, but taken as 0.1 eV. The transitions between bands are smeared by 0.1 eV, and their lifetimes, which would smooth peaks and dips, are left out.", "A reflectance is a flat surface's at normal incidence, and the colour is that of its mirror reflection in daylight. They and ε are means over polarisations. The film is free-standing and has that mean ε, and the sunlight is AM1.5G. The sphere is far smaller than the wavelength, and a value for a range is a mean over photon energy. The dip is the lowest clear local minimum from 390 to 750 nm, and its place is only rough.", "r²SCAN puts the filled d bands of Cu too high, so any transitions from them begin too low, in a true metal by some tenths of an eV.", "The lowest plasmon is taken as the first energy at which ε₁ rises through zero with an ε₂ under 2, or under 5 if that zero is sharp. The strongest peak of energy loss can lie far higher. Over 8 eV ε₁ often grazes zero, so the plasmon can be many eV wide, and another zero could have counted. Its energy hasn't been tested against measurement."], "values": {"unscreened_plasma_energy_of_free_electrons_eV": 7.61, "least_unscreened_plasma_energy_over_polarisations_eV": 6.53, "polarisation_of_plasmon_and_onset": "in the direction in which the crystal conducts best", "lowest_plasmon_eV": 14.43, "interband_onset_eV": null, "reflectance_percent": {"450 nm": 75, "550 nm": 72, "633 nm": 69, "650 nm": 69}, "permittivity_at_633_nm": {"ε1": -13, "ε2": 27}, "dip_in_reflectance": {"wavelength_nm": 650, "reflectance_percent": 69}, "interband_ε2": {"0.5 eV": 105, "0.75 eV": 57, "1 eV": 38, "1.25 eV": 28, "1.5 eV": 25, "2 eV": 27, "3 eV": 11, "5 eV": 5.7}, "plasmonic_quality_−ε1/ε2_at_633_nm": 0.49, "colour_CIELAB": {"L*": 88, "a*": -1, "b*": -3, "C*": 3}, "sunlight_absorbed_by_an_opaque_piece_percent": 23, "daylight_through_a_10_nm_film_percent": 14, "width_of_hyperbolic_range_eV": 0.0, "absorption_of_a_small_sphere_in_water_um2_per_um3": {"400 to 700 nm": 9.4, "700 to 1350 nm": 2.8}, "mean_interband_ε2_from_800_to_2500_nm": 46}, "structure": {"cell": {"a": 11.749, "b": 3.856, "c": 4.887, "beta": 108.71}, "sites": [["Cu", "2a", 0, 0, 0], ["Cu", "4i", 0.2106, 0, 0.3306], ["Ga", "4i", 0.1714, 0, 0.8051], ["Ga", "4i", 0.4331, 0, 0.6606]], "relaxed_in": "r²SCAN", "starting_structure": "a calculated one from the Alexandria database"}, "ground_state": {"method": "r²SCAN", "program": "our DFT code", "energy_above_hull_meV_per_atom": 54, "magnetic_order": "none"}, "repeats": [{"of": "a metal's optical spectrum", "report": ["Where the record gives no value, any figure that this repeat has for it isn't a value either.", "Optical spectrum by independent particles, in VASP with r²SCAN, on the structure that r²SCAN relaxed in our DFT code, without local fields or spin–orbit coupling. It takes from our DFT code what the highest bands add to ε₁. The free electrons' damping isn't calculated, but taken as 0.1 eV. VASP smears the transitions by 0.25 eV, against 0.1 in our DFT code, so more of the lowest ones' absorption can show at 0.5 eV.", "The free electrons' plasma energy is 7.40 eV (8.0 along b, 7.8 along c and 6.3 perpendicular to the bc plane). The plasmon is given for light polarised in the direction in which the crystal conducts best. With the other transitions, the lowest plasmon lies at 14.45 eV, where that polarisation's ε₁ rises through zero and ε₂, with the free electrons' part, is 0.57.", "The transitions between bands give a mean ε₂ of 105 at 0.5 eV, 40 at 1 eV, 25 at 2 eV, 11 at 3 eV and 5.6 at 5 eV. For light polarised in the direction in which the crystal conducts best, their ε₂ is already over 1 at 0.3 eV, the lowest energy that is looked at, so no onset is given. A clear window, in which it stays under 1 just above the plasmon, is looked for only where the plasmon lies under 5 eV.", "At 633 nm (1.96 eV) the mean ε is −14 + 26i, so that −ε₁/ε₂ is 0.55, and a flat surface reflects 70%, as a mean over polarisations. With the polarisation, the reflectance runs from 64 to 73%, a contrast of 8 points by the unrounded values.", "It reflects 74% at 450 nm, 71% at 550 nm and 70% at 650 nm, with a dip to 69% at 614 nm. In daylight that is a lightness L* of 88, with a* = −1 (red is positive and green negative) and b* = −2 (yellow is positive and blue negative), for a chroma of 2.", "An opaque piece absorbs 23% of sunlight (AM1.5G), and a free film 10 nm thick, with its ε averaged over directions, would pass 14% of daylight.", "A sphere of it in water, far smaller than the wavelength, has a cross-section for absorption, in μm² for each μm³, of 9.8 from 400 to 700 nm and 2.8 from 700 to 1350 nm, as means over photon energy. It has no strong, clear peak between 0.5 and 5 eV, but rises to 91 by 5 eV. The sphere's plasmon needs ε₁ near −3.5 and a small ε₂.", "From 800 to 2500 nm the transitions between bands give a mean ε₂ of 49. Within that range their ε₂ is 105 at 0.5 eV, 64 at 0.75 eV, 40 at 1 eV, 32 at 1.25 eV and 27 at 1.5 eV.", "Between 0.3 and 8 eV, ε₁ has opposite signs for two polarisations over no range that is 0.05 eV wide, so it isn't hyperbolic.", "These values are from the mean of the spectra on several k-meshes, whose plasma energies are 7.1, 7.4 and 7.7 eV."]}], "notes_on_the_results": {"notes": ["The free electrons' plasma energy is 7.61 eV (8.2 along b, 8.0 along c and 6.5 perpendicular to the bc plane). The plasmon is given for light polarised in the direction in which the crystal conducts best. With the transitions between bands, the lowest plasmon lies at 14.43 eV, where that polarisation's ε₁ rises through zero and ε₂, with the free electrons' part, is 0.58.", "For light polarised in the direction in which the crystal conducts best, the ε₂ of the transitions between bands is already over 1 at 0.3 eV, the lowest energy that is looked at, so no onset is given. A clear window, in which it stays under 1 just above the plasmon, is looked for only where the plasmon lies under 5 eV.", "At 633 nm, depending on the polarisation, the reflectance runs from 63 to 72%, a contrast of 9 points.", "The absorption of a small sphere of it in water has no strong, clear peak between 0.5 and 5 eV, but rises to 89 μm² per μm³ by 5 eV. The sphere's plasmon needs ε₁ near −3.5 and a small ε₂."]}, "run_times": {"this_property": ["Our DFT code, r²SCAN single point with independent-particle optics (7 atoms, 576 k-points, 89 bands, k·p interpolation between the k-points): 2.7 min on 4 vCPUs (Intel Xeon)."]}}